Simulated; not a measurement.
{"material": "amorphous Si₈₈H₁₂ at 2.372 g/cm³", "family": "covalent amorphous films", "design": {"base": "Si", "second": "H", "second_percent": 12, "third": null, "third_percent": 0, "fourth": null, "fourth_percent": 0, "packing": 104}, "nominal_atomic_percent": {"H": 12.0, "Si": 88.0}, "method": "One cell of this glass, which learned potentials quenched from the melt and DFT then relaxed. One cell's values scatter about the glass's. Springs hindered gas molecules from forming while it was hot, and where there is Si they also hinder any O from bonding to C or H. The density is an input. So fast a quench leaves far more dangling bonds than a real film has, and the composition may really crystallise or unmix. VASP then calculated the cells in r²SCAN+rVV10 at one k-point, without spin. A cell counts as relaxed if no force is over 0.15 eV/Å. A learned potential proposes how the ions follow a strain or a field, and directions in which it slides are pinned. That can leave one cell's modulus a fifth too high. The moduli are Voigt's averages, an upper bound. Neighbours are counted within 0.4 Å of the sum of their covalent radii but not across four-membered rings, and their means are over the atoms other than hydrogen. The mean bond length averages each kind of bond's median, and leaves out bonds to hydrogen. The formation energy is from the elements' crystals and molecules, whose runs had their own cutoff and k-meshes, with no correction. The electrons' responses are plain r²SCAN's. The spectrum is of independent electrons on a finer mesh, with the empty bands raised by HSE06's shift. The index is at 633 nm, from ε∞ in a finite field, with that spectrum's dispersion. A defect's absorption can pull a cell's index below √ε∞.", "check_against_measurements": {"summary": "Against measurements on deposited films, at their measured densities, this method's mean error, and its root-mean-square error in a change, were: Young's modulus 15% high and 31% (9 cases, and 4 with no value); index 31% high and 76% (10 cases, and 7 with no value); dielectric constant κ 4% low and 23% (13 cases, and 1 with no value). Over amorphous materials of all sorts, they were 1% high and 2% for 50 bond lengths, and 1% high and 13% for 53 coordination numbers. The index did no better than predicting no change. No formation energy or thermal conductivity was compared.", "properties": {"Young's modulus": {"bar": "missed, with an error in a change of 31%, against a bar of 22% and 143% for predicting no change", "least_change_taken_as_resolved": "37%"}, "dielectric constant κ": {"bar": "missed, with an error in a change of 23%, against a bar of 15% and 40% for predicting no change", "least_change_taken_as_resolved": "27%"}, "mean bond length": {"bar": "missed, with an error in a change of 2.7% among films, against a bar of 2% and 22% for predicting no change", "least_change_taken_as_resolved": "4%"}, "mean coordination number": {"bar": "missed, with an error in a change of 13% (15% among films), against a bar of 10% and 69% for predicting no change", "least_change_taken_as_resolved": "17%"}}, "failed": {"refractive index": "an error in a change of 76%, against a bar of 3.5% and 18% for predicting no change"}}, "atoms_in_the_cell": {"H": 12, "Si": 94}, "density_g_per_cm3": 2.372, "youngs_modulus_gpa": 111.402, "mean_coordination": 4.021, "mean_bond_length_angstrom": 2.326, "formation_energy_ev_per_atom": 0.246, "pressure_gpa": 4.741, "bulk_modulus_gpa": 83.537, "shear_modulus_gpa": 43.594, "hse06_gap_between_levels_at_gamma_ev": 0.186, "failures": ["It gave no response to a field. Its gap in r²SCAN is under 0.25 eV, which is too narrow for a finite field."], "structure_from_the_learned_potential": {"cubic_cell_side_angstrom": 12.291, "positions_angstrom": {"H": [[1.89, 2.648, 8.724], [7.675, 2.654, 6.69], [4.743, 11.592, 7.676], [5.312, 0.906, 4.508], [8.948, 11.568, 6.319], [7.093, 9.912, 6.087], [8.429, 0.841, 7.906], [7.004, 11.027, 8.104], [3.208, 12.279, 6.984], [4.671, 2.093, 7.485], [6.481, 0.815, 7.108], [6.79, 2.366, 8.427]], "Si": [[4.537, 10.07, 5.015], [0.26, 4.156, 2.857], [11.169, 2.669, 7.673], [1.205, 5.97, 6.36], [4.095, 5.135, 7.23], [6.241, 5.65, 6.644], [1.209, 9.872, 11.861], [0.47, 1.172, 11.535], [8.932, 1.91, 10.639], [4.254, 1.874, 11.385], [5.589, 4.101, 4.993], [8.319, 3.305, 0.284], [2.476, 6.526, 12.181], [11.015, 4.667, 8.899], [11.006, 10.208, 3.226], [10.964, 9.363, 8.198], [2.114, 4.878, 10.348], [4.731, 9.86, 0.473], [9.518, 5.969, 7.692], [10.658, 11.344, 9.291], [4.192, 2.971, 6.386], [8.775, 0.185, 1.412], [10.589, 3.394, 5.52], [5.518, 4.693, 0.558], [5.281, 8.875, 9.202], [0.915, 1.681, 8.122], [3.515, 7.153, 4.047], [5.938, 6.79, 12.083], [5.426, 8.298, 3.647], [9.744, 1.038, 8.549], [4.082, 9.015, 7.184], [2.196, 10.71, 9.941], [4.489, 10.588, 10.556], [8.516, 2.407, 5.493], [7.529, 5.313, 8.558], [0.509, 12.276, 9.63], [10.704, 11.115, 1.156], [2.958, 1.895, 2.741], [9.144, 0.203, 5.166], [0.238, 7.929, 9.208], [12.111, 8.09, 3.3], [6.581, 3.018, 1.711], [0.702, 5.717, 8.634], [11.509, 6.164, 2.147], [0.677, 11.267, 5.439], [3.72, 4.948, 3.728], [0.175, 9.362, 6.558], [1.938, 9.261, 8.138], [5.641, 0.261, 10.419], [7.646, 6.683, 10.514], [7.422, 3.518, 3.786], [8.11, 8.888, 5.708], [8.987, 5.429, 11.974], [0.617, 11.761, 0.776], [2.064, 2.769, 11.42], [8.351, 5.662, 3.867], [10.904, 2.444, 11.9], [6.033, 12.152, 8.139], [7.74, 0.096, 11.544], [11.313, 0.045, 4.284], [9.908, 9.369, 12.179], [11.853, 8.305, 11.414], [7.651, 8.788, 9.484], [2.526, 2.232, 5.01], [4.833, 1.568, 1.337], [11.873, 7.322, 5.443], [6.258, 8.421, 1.398], [1.659, 4.348, 4.719], [1.944, 0.549, 6.445], [8.556, 8.499, 1.604], [3.23, 7.054, 6.321], [4.264, 7.174, 10.507], [11.264, 2.34, 3.526], [8.844, 9.625, 3.626], [2.73, 8.692, 0.795], [4.542, 11.658, 1.883], [9.066, 8.256, 7.712], [8.803, 10.545, 10.57], [9.223, 6.315, 1.821], [2.378, 10.484, 4.081], [5.462, 3.701, 10.766], [7.324, 3.23, 9.503], [6.895, 7.112, 4.98], [1.852, 3.372, 1.366], [4.199, 5.121, 9.484], [9.848, 2.239, 1.664], [10.104, 5.682, 5.461], [2.017, 8.489, 2.978], [2.289, 12.017, 2.369], [3.436, 5.008, 1.409], [5.607, 11.835, 3.966], [11.059, 4.679, 11.234], [7.854, 11.684, 3.426], [0.114, 6.28, 0.038]]}}, "structure_relaxed_by_dft": {"cubic_cell_side_angstrom": 12.291, "positions_angstrom": {"H": [[1.915, 2.644, 8.798], [7.603, 2.613, 6.641], [4.892, 11.484, 7.643], [5.33, 0.94, 4.478], [8.956, 11.544, 6.296], [7.066, 9.939, 6.112], [8.456, 0.945, 7.822], [7.186, 11.131, 8.22], [3.247, 12.269, 7.081], [4.663, 2.066, 7.494], [6.51, 0.832, 7.087], [6.811, 2.338, 8.479]], "Si": [[4.526, 10.07, 5.012], [0.256, 4.183, 2.896], [11.193, 2.698, 7.675], [1.21, 5.993, 6.376], [4.109, 5.096, 7.227], [6.258, 5.601, 6.596], [1.228, 9.869, 11.91], [0.455, 1.148, 11.537], [8.986, 1.876, 10.64], [4.235, 1.894, 11.384], [5.606, 4.031, 4.969], [8.341, 3.368, 0.274], [2.449, 6.518, 12.198], [11.029, 4.699, 8.9], [10.986, 10.197, 3.259], [10.97, 9.328, 8.212], [2.136, 4.878, 10.376], [4.735, 9.876, 0.445], [9.519, 5.97, 7.67], [10.623, 11.327, 9.261], [4.184, 2.931, 6.376], [8.759, 0.211, 1.417], [10.579, 3.399, 5.523], [5.474, 4.727, 0.543], [5.313, 8.874, 9.156], [0.93, 1.7, 8.17], [3.526, 7.108, 4.024], [5.867, 6.822, 12.03], [5.417, 8.299, 3.62], [9.754, 1.062, 8.519], [4.099, 8.995, 7.163], [2.167, 10.696, 9.94], [4.482, 10.58, 10.518], [8.501, 2.388, 5.474], [7.54, 5.304, 8.542], [0.466, 12.254, 9.632], [10.689, 11.13, 1.188], [2.916, 1.896, 2.76], [9.165, 0.183, 5.144], [0.284, 7.943, 9.264], [12.107, 8.09, 3.271], [6.556, 3.026, 1.655], [0.735, 5.732, 8.659], [11.463, 6.154, 2.168], [0.69, 11.29, 5.483], [3.739, 4.887, 3.721], [0.148, 9.362, 6.534], [1.937, 9.265, 8.103], [5.615, 0.273, 10.419], [7.589, 6.702, 10.483], [7.444, 3.479, 3.725], [8.077, 8.903, 5.72], [8.979, 5.49, 11.909], [0.614, 11.764, 0.802], [2.035, 2.758, 11.408], [8.309, 5.642, 3.844], [10.919, 2.47, 11.944], [6.113, 12.163, 8.147], [7.735, 0.104, 11.542], [11.34, 0.041, 4.29], [9.914, 9.374, 12.187], [11.873, 8.293, 11.469], [7.657, 8.809, 9.462], [2.48, 2.199, 5.026], [4.79, 1.592, 1.349], [11.863, 7.317, 5.429], [6.258, 8.424, 1.363], [1.669, 4.338, 4.761], [1.982, 0.531, 6.524], [8.56, 8.497, 1.611], [3.266, 7.02, 6.301], [4.175, 7.243, 10.425], [11.274, 2.336, 3.533], [8.821, 9.61, 3.642], [2.755, 8.666, 0.82], [4.536, 11.67, 1.848], [9.064, 8.251, 7.7], [8.801, 10.549, 10.573], [9.18, 6.292, 1.804], [2.369, 10.483, 4.111], [5.476, 3.707, 10.76], [7.362, 3.228, 9.536], [6.882, 7.12, 4.97], [1.799, 3.357, 1.375], [4.209, 5.139, 9.486], [9.831, 2.275, 1.698], [10.081, 5.699, 5.436], [2.025, 8.493, 2.992], [2.291, 12.002, 2.393], [3.381, 4.984, 1.402], [5.59, 11.846, 3.96], [11.062, 4.712, 11.237], [7.836, 11.678, 3.406], [0.132, 6.267, 0.099]]}}, "run_times": ["melt and quenches on learned NEPs in LAMMPS, and an anneal on PET-MAD-S 1.6, 6 runs (105 to 112 atoms): 5,459 to 7,091 s each on 4 vCPUs (AMD EPYC).", "r²SCAN+rVV10 relaxation in VASP, 6 runs (105 to 112 atoms): 245 to 587 s each on 16 vCPUs (AMD EPYC, Intel Xeon).", "r²SCAN response to a field in VASP, 2 runs (106 to 112 atoms): 857 to 1,453 s each on 16 vCPUs (AMD EPYC).", "r²SCAN+rVV10 force constants in VASP, 2 runs (106 to 112 atoms): 411 to 519 s each on 16 vCPUs (AMD EPYC).", "r²SCAN+rVV10 elastic constants in VASP, 6 runs (105 to 112 atoms): 359 to 857 s each on 16 vCPUs (AMD EPYC, Intel Xeon).", "HSE06 levels in VASP, 4 runs (106 to 112 atoms): 46 to 101 s each on 16 vCPUs (AMD EPYC, Intel Xeon).", "r²SCAN optical spectrum in VASP, 4 runs (106 to 112 atoms): 197 to 535 s each on 16 vCPUs (AMD EPYC).", "r²SCAN response to a field in VASP, with no result, 2 runs: 39 to 78 s each on 16 vCPUs (AMD EPYC)."]}